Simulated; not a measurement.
{"material": "Cr(110) on MoO₂(−101) (tugarinovite structure)", "family": "metal films on metallic oxides", "design": {"metal": "Cr(110)", "substrate": "MoO2(-101)"}, "interface": "Cr(110) on MoO₂(−101) (tugarinovite structure)", "metal_structure": "bcc", "model": "A clean film on a clean face, at 0 K. It is strained to a common cell with at least six of its atoms to a layer, and never to a smaller one or a multiple of that, even where the two lattices match, so it usually meets the face at many different sites. The work of adhesion is the work to part them, or twice the metal's surface energy if that is less. The contact angle follows from it by the Young–Dupré equation.", "method": "r²SCAN+rVV10 with PAW at 450 eV, in our DFT code. The learned potential PET-MAD searched for the face's reconstruction and the film's placing, and DFT relaxed the lowest that it found, with the ceramic's lower half held and the film's outer layers rigid. There is no dipole correction. Each material's crystal and surface energy, and an insulator's band edges, were calculated once beforehand, and aren't among this design's timed runs.", "check_against_measurements": {"summary": "No measurement of wetting was found for these crystals, so the values are unchecked. On insulating oxides and halides, the same method's changes were 0.73 J/m² off, against 0.84 for predicting none.", "properties": {}}, "known_limit": "There is no Hubbard U, and no spin unless the metal is a magnet, so the oxide's metal ions at the cut face may be poorly described.", "warnings": ["This method makes chromium far too magnetic, with 2.4 to 2.8 μB inside test films and a lattice constant of 2.945 Å in our DFT code, and 2.7 μB and 2.950 Å for the crystal in VASP, against a measured 0.62 μB and 2.884 Å (as quoted by Harris-Lee et al. 2021, arXiv:2103.02532). Held nonmagnetic, in cells of other strains, its surface energy was a quarter higher, and its work to part about 0.1 J/m² higher on three oxides and 1.0 higher on one nitride. So its values needn't be real chromium's.", "The pair was screened for reactions by a potential with no spin, which can miss this metal's."], "caution": "Some of these results are doubtful; see the notes after them.", "work_of_adhesion_J_per_m2": 3.1, "work_to_part_J_per_m2": 3.1, "work_to_part_before_sides_relax_J_per_m2": 4.98, "work_to_part_by_PET_MAD_J_per_m2": 3.05, "given_back_as_sides_relax_J_per_m2": {"film": 0.16, "ceramic": 1.72}, "contact_angle_degrees": 91, "metal_surface_energy_J_per_m2": 3.13, "ceramic_surface_energy_mean_of_both_faces_J_per_m2": 2.04, "first_layer_above_highest_ceramic_atom_angstrom": 1.27, "first_layer_to_nearest_ceramic_atom": {"Cr–O": {"least_angstrom": 1.92, "mean_angstrom": 2.02, "film_atoms": 18, "film_atoms_near_the_least": 18, "near_means_within_angstrom": 0.35}, "Cr–Mo": {"least_angstrom": 2.54, "mean_angstrom": 2.89, "film_atoms": 18, "film_atoms_near_the_least": 10, "near_means_within_angstrom": 0.35}}, "in_the_top_angstrom_of_a_cell_of_the_bare_face": "2 O", "area_angstrom2": 108.2, "film_principal_strains": [0.0106, -0.0303], "angle_as_laid_between_film_shortest_in_plane_bond_and_face_shortest_repeat_degrees": 29.8, "k_mesh": [3, 3, 1], "crystals": ["MoO₂ is indexed in P21/c, with a = 5.522 Å, b = 4.864 Å, c = 5.625 Å, β = 120.2°, as DFT relaxed it. It started from the Materials Project's entry mp-559140, which PET-MAD relaxed first."], "structure_relaxed_by_PET_MAD": {"cell_angstrom": [[0.0, -9.727, 0.0], [11.121, -4.864, 0.0], [0.0, 0.0, 27.831]], "elements": ["O", "O", "O", "O", "O", "O", "O", "O", "Mo", "Mo", "Mo", "Mo", "Mo", "Mo", "Mo", "Mo", "O", "O", "O", "O", "O", "O", "O", "O", "O", "O", "O", "O", "O", "O", "O", "O", "Mo", "Mo", "Mo", "Mo", "Mo", "Mo", "Mo", "Mo", "O", "O", "O", "O", "O", "O", "O", "O", "O", "O", "O", "O", "O", "O", "O", "O", "Mo", "Mo", "Mo", "Mo", "Mo", "Mo", "Mo", "Mo", "O", "O", "O", "O", "O", "O", "O", "O", "O", "O", "O", "O", "O", "O", "O", "O", "Mo", "Mo", "Mo", "Mo", "Mo", "Mo", "Mo", "Mo", "O", "O", "O", "O", "O", "O", "O", "O", "Cr", "Cr", "Cr", "Cr", "Cr", "Cr", "Cr", "Cr", "Cr", "Cr", "Cr", "Cr", "Cr", "Cr", "Cr", "Cr", "Cr", "Cr", "Cr", "Cr", "Cr", "Cr", "Cr", "Cr", "Cr", "Cr", "Cr", "Cr", "Cr", "Cr", "Cr", "Cr", "Cr", "Cr", "Cr", "Cr", "Cr", "Cr", "Cr", "Cr", "Cr", "Cr", "Cr", "Cr", "Cr", "Cr", "Cr", "Cr", "Cr", "Cr", "Cr", "Cr", "Cr", "Cr", "Cr", "Cr", "Cr", "Cr", "Cr", "Cr", "Cr", "Cr", "Cr", "Cr", "Cr", "Cr", "Cr", "Cr", "Cr", "Cr", "Cr", "Cr"], "positions_angstrom": [[4.105, -4.677, 5.5], [4.105, -9.541, 5.5], [9.666, -4.677, 5.5], [9.666, -9.541, 5.5], [1.207, -5.668, 5.898], [1.207, -0.804, 5.898], [6.768, -5.668, 5.898], [6.768, -10.532, 5.898], [2.716, -9.749, 6.731], [2.716, -4.885, 6.731], [8.277, -9.749, 6.731], [8.277, -4.885, 6.731], [5.329, -4.954, 6.943], [5.329, -9.817, 6.943], [10.89, -4.954, 6.943], [10.89, -9.817, 6.943], [1.23, -8.696, 7.688], [1.23, -3.832, 7.688], [6.791, -8.696, 7.688], [6.791, -3.832, 7.688], [3.969, -8.664, 7.896], [3.969, -3.801, 7.896], [9.53, -8.664, 7.896], [9.53, -13.528, 7.896], [2.64, -6.21, 8.111], [2.64, -1.346, 8.111], [8.201, -6.21, 8.111], [8.201, -11.074, 8.111], [5.309, -6.343, 8.22], [5.309, -11.206, 8.22], [10.87, -6.343, 8.22], [10.87, -11.206, 8.22], [1.336, -7.294, 9.199], [1.336, -2.431, 9.199], [6.897, -7.294, 9.199], [6.897, -12.158, 9.199], [3.806, -7.274, 9.308], [3.806, -2.411, 9.308], [9.366, -7.274, 9.308], [9.366, -12.138, 9.308], [5.382, -8.248, 10.226], [5.382, -3.384, 10.226], [10.943, -8.248, 10.226], [10.943, -13.112, 10.226], [2.522, -8.349, 10.389], [2.522, -3.485, 10.389], [8.082, -8.349, 10.389], [8.082, -13.213, 10.389], [1.184, -5.917, 10.517], [1.184, -1.054, 10.517], [6.745, -5.917, 10.517], [6.745, -10.781, 10.517], [3.91, -5.827, 10.684], [3.91, -10.69, 10.684], [9.468, -5.837, 10.705], [9.468, -10.701, 10.705], [5.463, -9.645, 11.588], [5.463, -4.782, 11.588], [11.017, -9.707, 11.628], [11.017, -4.844, 11.628], [2.383, -4.908, 11.732], [2.383, -9.772, 11.732], [7.949, -4.874, 11.749], [7.949, -9.738, 11.749], [3.949, -8.738, 12.616], [3.949, -3.875, 12.616], [9.51, -8.738, 12.641], [9.51, -13.602, 12.641], [1.126, -8.676, 12.769], [1.126, -3.813, 12.769], [6.672, -8.616, 12.777], [6.672, -3.752, 12.777], [5.245, -6.131, 13.019], [5.245, -10.995, 13.019], [10.911, -6.243, 13.082], [10.911, -11.107, 13.082], [2.473, -6.297, 13.19], [2.473, -1.433, 13.19], [8.094, -6.246, 13.202], [8.094, -11.11, 13.202], [3.981, -7.332, 14.037], [3.981, -2.469, 14.038], [9.62, -7.337, 14.125], [9.62, -12.201, 14.125], [1.03, -7.385, 14.206], [1.03, -2.521, 14.206], [6.485, -7.15, 14.115], [6.485, -12.014, 14.115], [2.659, -8.819, 15.046], [2.659, -3.955, 15.046], [7.965, -8.233, 15.083], [7.966, -13.097, 15.083], [5.333, -8.612, 15.094], [5.333, -13.475, 15.094], [10.726, -8.93, 15.072], [10.726, -13.794, 15.072], [11.456, -17.597, 16.518], [7.844, -16.297, 16.297], [4.126, -14.585, 16.248], [12.882, -15.02, 16.249], [9.206, -13.537, 16.457], [5.271, -11.912, 16.326], [10.409, -20.443, 16.279], [6.651, -19.16, 16.302], [13.896, -21.96, 16.345], [12.882, -19.883, 16.249], [9.206, -18.401, 16.457], [5.271, -16.776, 16.326], [13.896, -17.097, 16.345], [10.409, -15.579, 16.279], [6.651, -14.297, 16.302], [11.456, -12.734, 16.518], [7.844, -11.433, 16.297], [4.126, -9.721, 16.248], [13.425, -18.603, 18.281], [9.675, -17.012, 18.318], [6.015, -15.404, 18.238], [14.666, -15.888, 18.274], [10.974, -14.324, 18.341], [7.214, -12.702, 18.25], [12.2, -21.256, 18.349], [8.507, -19.725, 18.268], [4.748, -18.1, 18.254], [10.974, -19.188, 18.341], [7.214, -17.565, 18.25], [14.666, -20.752, 18.274], [12.2, -16.393, 18.349], [8.507, -14.861, 18.268], [4.748, -13.236, 18.254], [9.675, -12.148, 18.318], [6.015, -10.54, 18.238], [13.425, -13.74, 18.281], [11.564, -17.822, 20.248], [7.857, -16.201, 20.248], [4.15, -14.58, 20.248], [12.799, -15.12, 20.248], [9.092, -13.499, 20.248], [5.385, -11.878, 20.248], [10.328, -20.524, 20.248], [6.621, -18.903, 20.248], [14.035, -22.146, 20.248], [12.799, -19.984, 20.248], [9.092, -18.363, 20.248], [5.385, -16.741, 20.248], [14.035, -17.282, 20.248], [10.328, -15.661, 20.248], [6.621, -14.039, 20.248], [11.564, -12.959, 20.248], [7.857, -11.337, 20.248], [4.15, -9.716, 20.248], [13.417, -18.633, 22.331], [9.71, -17.012, 22.331], [6.003, -15.39, 22.331], [14.653, -15.931, 22.331], [10.946, -14.31, 22.331], [7.239, -12.688, 22.331], [12.182, -21.335, 22.331], [8.474, -19.714, 22.331], [4.767, -18.092, 22.331], [10.946, -19.173, 22.331], [7.239, -17.552, 22.331], [14.653, -20.794, 22.331], [12.182, -16.471, 22.331], [8.474, -14.85, 22.331], [4.767, -13.229, 22.331], [9.71, -12.148, 22.331], [6.003, -10.527, 22.331], [13.417, -13.769, 22.331]]}, "structure_relaxed_by_DFT": {"cell_angstrom": [[0.0, -9.727, 0.0], [11.121, -4.864, 0.0], [0.0, 0.0, 27.831]], "elements": ["O", "O", "O", "O", "O", "O", "O", "O", "Mo", "Mo", "Mo", "Mo", "Mo", "Mo", "Mo", "Mo", "O", "O", "O", "O", "O", "O", "O", "O", "O", "O", "O", "O", "O", "O", "O", "O", "Mo", "Mo", "Mo", "Mo", "Mo", "Mo", "Mo", "Mo", "O", "O", "O", "O", "O", "O", "O", "O", "O", "O", "O", "O", "O", "O", "O", "O", "Mo", "Mo", "Mo", "Mo", "Mo", "Mo", "Mo", "Mo", "O", "O", "O", "O", "O", "O", "O", "O", "O", "O", "O", "O", "O", "O", "O", "O", "Mo", "Mo", "Mo", "Mo", "Mo", "Mo", "Mo", "Mo", "O", "O", "O", "O", "O", "O", "O", "O", "Cr", "Cr", "Cr", "Cr", "Cr", "Cr", "Cr", "Cr", "Cr", "Cr", "Cr", "Cr", "Cr", "Cr", "Cr", "Cr", "Cr", "Cr", "Cr", "Cr", "Cr", "Cr", "Cr", "Cr", "Cr", "Cr", "Cr", "Cr", "Cr", "Cr", "Cr", "Cr", "Cr", "Cr", "Cr", "Cr", "Cr", "Cr", "Cr", "Cr", "Cr", "Cr", "Cr", "Cr", "Cr", "Cr", "Cr", "Cr", "Cr", "Cr", "Cr", "Cr", "Cr", "Cr", "Cr", "Cr", "Cr", "Cr", "Cr", "Cr", "Cr", "Cr", "Cr", "Cr", "Cr", "Cr", "Cr", "Cr", "Cr", "Cr", "Cr", "Cr"], "positions_angstrom": [[4.105, -4.677, 5.5], [4.105, -9.541, 5.5], [9.666, -4.677, 5.5], [9.666, -9.541, 5.5], [1.207, -5.668, 5.898], [1.207, -0.804, 5.898], [6.768, -5.668, 5.898], [6.768, -10.532, 5.898], [2.716, -9.749, 6.731], [2.716, -4.885, 6.731], [8.277, -9.749, 6.731], [8.277, -4.885, 6.731], [5.329, -4.954, 6.943], [5.329, -9.817, 6.943], [10.89, -4.954, 6.943], [10.89, -9.817, 6.943], [1.23, -8.696, 7.688], [1.23, -3.832, 7.688], [6.791, -8.696, 7.688], [6.791, -3.832, 7.688], [3.969, -8.664, 7.896], [3.969, -3.801, 7.896], [9.53, -8.664, 7.896], [9.53, -13.528, 7.896], [2.64, -6.21, 8.111], [2.64, -1.346, 8.111], [8.201, -6.21, 8.111], [8.201, -11.074, 8.111], [5.309, -6.343, 8.22], [5.309, -11.206, 8.22], [10.87, -6.343, 8.22], [10.87, -11.206, 8.22], [1.336, -7.294, 9.199], [1.336, -2.431, 9.199], [6.897, -7.294, 9.199], [6.897, -12.158, 9.199], [3.806, -7.274, 9.308], [3.806, -2.411, 9.308], [9.366, -7.274, 9.308], [9.366, -12.138, 9.308], [5.382, -8.248, 10.226], [5.382, -3.384, 10.226], [10.943, -8.248, 10.226], [10.943, -13.112, 10.226], [2.522, -8.349, 10.389], [2.522, -3.485, 10.389], [8.082, -8.349, 10.389], [8.082, -13.213, 10.389], [1.184, -5.917, 10.517], [1.184, -1.054, 10.517], [6.745, -5.917, 10.517], [6.745, -10.781, 10.517], [3.896, -5.826, 10.678], [3.896, -10.69, 10.678], [9.455, -5.841, 10.714], [9.456, -10.704, 10.714], [5.459, -9.658, 11.577], [5.459, -4.795, 11.578], [11.013, -9.711, 11.617], [11.012, -4.847, 11.617], [2.381, -4.902, 11.728], [2.382, -9.766, 11.728], [7.936, -4.88, 11.741], [7.936, -9.744, 11.741], [3.941, -8.756, 12.62], [3.94, -3.893, 12.619], [9.505, -8.752, 12.618], [9.505, -13.615, 12.618], [1.123, -8.667, 12.764], [1.123, -3.803, 12.764], [6.668, -8.622, 12.783], [6.668, -3.758, 12.784], [5.213, -6.148, 12.966], [5.214, -11.012, 12.966], [10.904, -6.222, 13.069], [10.904, -11.085, 13.069], [2.458, -6.312, 13.179], [2.458, -1.449, 13.179], [8.035, -6.247, 13.186], [8.036, -11.11, 13.186], [3.956, -7.344, 13.989], [3.956, -2.481, 13.989], [9.597, -7.355, 14.051], [9.597, -12.219, 14.052], [0.96, -7.375, 14.19], [0.96, -2.511, 14.19], [6.406, -7.162, 14.082], [6.406, -12.026, 14.082], [2.637, -8.706, 15.052], [2.637, -3.842, 15.052], [7.963, -8.081, 15.117], [7.963, -12.945, 15.118], [5.3, -8.525, 15.158], [5.3, -13.388, 15.158], [10.671, -8.856, 15.163], [10.671, -13.72, 15.163], [11.43, -17.508, 16.617], [7.834, -16.175, 16.421], [4.075, -14.481, 16.326], [12.771, -14.891, 16.304], [9.135, -13.415, 16.562], [5.252, -11.835, 16.455], [10.311, -20.344, 16.385], [6.666, -18.968, 16.363], [13.849, -21.942, 16.446], [12.772, -19.755, 16.304], [9.135, -18.278, 16.562], [5.252, -16.699, 16.456], [13.849, -17.078, 16.446], [10.311, -15.481, 16.385], [6.666, -14.105, 16.363], [11.43, -12.644, 16.617], [7.835, -11.311, 16.421], [4.075, -9.617, 16.326], [13.358, -18.462, 18.55], [9.642, -16.864, 18.592], [5.939, -15.279, 18.503], [14.586, -15.766, 18.533], [10.905, -14.154, 18.592], [7.18, -12.588, 18.532], [12.135, -21.128, 18.594], [8.426, -19.602, 18.535], [4.695, -17.964, 18.532], [10.905, -19.017, 18.593], [7.18, -17.452, 18.532], [14.586, -20.63, 18.533], [12.135, -16.264, 18.594], [8.426, -14.739, 18.535], [4.696, -13.101, 18.532], [9.642, -12.0, 18.592], [5.939, -10.416, 18.503], [13.357, -13.598, 18.549], [11.503, -17.681, 20.654], [7.796, -16.06, 20.654], [4.089, -14.439, 20.654], [12.739, -14.979, 20.654], [9.032, -13.358, 20.654], [5.325, -11.736, 20.654], [10.268, -20.383, 20.654], [6.561, -18.762, 20.654], [13.975, -22.004, 20.654], [12.739, -19.843, 20.655], [9.032, -18.222, 20.655], [5.325, -16.6, 20.655], [13.975, -17.141, 20.655], [10.268, -15.519, 20.655], [6.561, -13.898, 20.655], [11.503, -12.817, 20.655], [7.796, -11.196, 20.655], [4.089, -9.575, 20.655], [13.357, -18.492, 22.737], [9.65, -16.87, 22.737], [5.943, -15.249, 22.737], [14.593, -15.79, 22.737], [10.886, -14.168, 22.737], [7.178, -12.547, 22.737], [12.121, -21.194, 22.737], [8.414, -19.572, 22.737], [4.707, -17.951, 22.737], [10.886, -19.032, 22.737], [7.178, -17.411, 22.737], [14.593, -20.653, 22.737], [12.121, -16.33, 22.737], [8.414, -14.709, 22.737], [4.707, -13.088, 22.737], [9.65, -12.007, 22.737], [5.943, -10.386, 22.737], [13.357, -13.628, 22.737]]}, "notes_on_the_results": {"warnings": ["Some of the ceramic's atoms have moments in the joined cell, so its bare slab was relaxed with spin too, from those moments. That lowered it by 0.02 J/m², with moments that ended at up to 0.35 μB. The work to part allows for this, though only roughly, since the two cells' moments needn't be arranged alike. The ceramic's surface energy doesn't."]}, "run_times": ["search of a film's placings with PET-MAD (168 atoms): 191 s on 16 vCPUs (AMD EPYC).", "r²SCAN+rVV10 relaxation of a slab in our DFT code, 2 runs (168 atoms): 6,752 to 9,626 s each on 60 vCPUs (AMD EPYC).", "r²SCAN+rVV10 relaxation of a slab in our DFT code (168 atoms): 1,193 s on 60 vCPUs (Intel Xeon).", "r²SCAN+rVV10 relaxation of a slab in our DFT code, 6 runs (72 to 96 atoms): 89 to 1,504 s each on 16 vCPUs (AMD EPYC, Intel Xeon).", "r²SCAN+rVV10 relaxation of a slab in our DFT code, 2 runs (96 atoms): 6,277 to 7,121 s each on 16 vCPUs (AMD EPYC).", "r²SCAN+rVV10 relaxation of a slab in our DFT code, 2 runs (96 atoms): 5,289 to 6,854 s each on 16 vCPUs (AMD EPYC, Intel Xeon)."]}